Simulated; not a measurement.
{"property": "core-level binding energies and their shifts (XPS)", "surface": "bare Cu(111)", "species": "InCl3 (indium trichloride), after a reaction on the surface. It is split into ClIn (bonded to the surface's Cu) and 2 × Cl (bonded to the surface's Cu). Within the adsorbate 2 In–Cl bonds opened.", "structure_from": "r²SCAN+rVV10 in our DFT code relaxed it, after a search with a learned potential. That search was for the whole adsorbate and met this product on the way, so other products may lie lower, and the barrier to it wasn't calculated. In that functional it lies at -3.05 eV from the clean slab and the free adsorbate.", "series": ["Core levels of the products of the adsorption of compounds of In on bare Cu(111), changing the ligands", "Core levels of the products of the adsorption of the compounds MCl3 on bare Cu(111), changing the central atom M", "Core levels of the products of the adsorption of InCl3 on the close-packed faces of bare metals, changing the metal", "Core levels of the products of the adsorption of InCl3 on the metals, nitrides and oxides that meet in selective deposition, changing the surface"], "slab": "The slab was cut from the bulk crystal, with 4 atomic layers. The lowest 2 are held at the bulk's places. Here its cell has 64 Cu, In and 3 Cl in all, on 0.88 nm², which makes 1.14 of the added species per nm².", "definition": "A binding energy is the energy that takes one electron out of that atom's core shell, with the other electrons relaxed and the nuclei held, as in the main line of an X-ray photoelectron spectrum (XPS). It counts from the Fermi level. For a shift from a gas, the clean face's work function is added. A shift is this line less the other, so that a positive one is a higher binding energy. Its initial-state part is the change in the depth of the shell's Kohn–Sham level without a hole, and its final-state part is the rest, which is negative where the hole is better screened. Satellites, multiplets and vibrations are left out.", "method": "Plane-wave PAW DFT in VASP 6.6.1, in r²SCAN, RPBE and PBEsol, all on that one structure, with a cutoff of 450 eV, real-space projectors, Gaussian smearing of 0.15 eV, a shifted 4×4 mesh, and the Coulomb kernel cut off across the vacuum. The PAW files are Cu, In_d and Cl_GW. Each energy is the difference of two self-consistent total energies, with and without the hole (ΔSCF). The hole is spherical and has no spin, and the rest of the core is frozen. The runs have no spin. The electron goes to the Fermi level. Our own classical correction, for a charge and its mirror image with the calculated dipole, takes out the repulsion of the hole's periodic images. Charges are Bader's, from critic2, and count the hole's own. They're only a rough guide to a shift, since a hole makes its atom's basin swell, and the border between two atoms of one element moves easily. So a species' gain of Bader electrons overstates what the hole draws from the slab, most of all where its atom is bonded to the surface. A bond here is a distance within about 0.4 Å of the sum of two covalent radii.", "scale": "The calculation gives only differences, so each functional is made to match one measured line of each element, which no shift depends on: In 3d5/2 at 443.9 eV from the Fermi level in indium (as given by the X-Ray Data Booklet); Cl 2p3/2 at 207.39 eV in HCl gas (as given by Beach, 1985); Cu 2p3/2 at 932.7 eV from the Fermi level in copper (as given by the X-Ray Data Booklet).", "known_errors": "Our lab check was on faces of metals, clean and with atoms or small molecules. r²SCAN missed 19 measured shifts of the substrate's own top atoms by 0.07 eV on average, or 20% of their mean size (RPBE by 0.06 eV and PBEsol by 0.06 eV), and by 0.1 at most, and had the right sign in 15 of the 15 of 0.2 eV or more. It missed 34 binding energies by 0.20 eV on average, or 0.05% (RPBE by 0.26 eV and PBEsol by 0.27 eV), and by 0.7 at most. In a change of those from one species or surface to another it missed by 0.29 eV, or 23% of the changes' mean size. That met our own marks. It had no case like this one, with such a species on this sort of substrate, so these values' errors may be larger. The scale of In is set in a metallic crystal, and carries over to other materials less well. On such scales r²SCAN's binding energies of gases were off from measurements by -0.1 to +0.1 eV for Sn, -1.2 to -0.3 eV for Ti, -1.1 to -0.3 eV for Cr, +0.3 to +0.4 eV for Fe and +0.2 to +0.9 eV for Co (at most 0.3%), and no other element was tested. A distance between such a line and another element's has that error too, and shifts between like compounds should be surer. On the molecules by which we chose the PAW files, r²SCAN's shifts differed on average from those of all-electron PySCF, whose whole core relaxes, by 0.04 eV for In (2%; 3 molecules; 0.08 eV in the final-state part alone), 0.09 eV for Cl (3%; 7 molecules; 0.03 eV in the final-state part alone) and 0.09 eV for Cu (16%; 3 molecules; 0.10 eV in the final-state part alone). In tests on Al, Cu or Ru, a line moved by 0.02 eV on average and 0.07 at most with the holes twice as far apart, at the same coverage (6 holes, in PBEsol); by 0.01 eV on average and 0.02 at most with a finer k-mesh (6 holes, in PBEsol); by 0.04 eV on average and 0.14 at most with a cutoff of 600 eV and exact projectors (6 holes, in r²SCAN). At the top of a tall species the holes' distance moved one by 0.11 eV. No thicker slab of a metal was tested. No shift of a surface species from a free molecule was checked against measurements, and such a one also has the error of the face's vacuum level. The lines are for this coverage, and include the field of the species in the other cells. In three PBEsol tests outside metals, a quarter of the coverage moved a line by 0.14 to 0.37 eV, or 14 to 27% of the species' change to the vacuum level. A line also depends on its structure: bonds 0.02 Å shorter moved one molecule's Hf 4f by 0.22 eV.", "substrate": {"about": "Its own lines are of a hole in a supercell of 64 atoms of the bulk crystal, at the slab's calculated lattice. The scales' crystals have lattices of their own, so even a pure metal's line can differ a little from the one that sets its scale.", "binding_energy_eV": {"Cu 2p3/2": {"r²SCAN": 932.8, "RPBE": 932.81, "PBEsol": 932.81}}, "clean_face's_work_function_eV": {"r²SCAN": 4.85, "RPBE": 4.61, "PBEsol": 4.92}, "work_function_with_the_species_in_r²SCAN_eV": 5.5}, "lines": [{"line": "In 3d5/2", "atom": "In1", "which_is": "In in ClIn, bonded to Cl, and to 3 Cu of the surface", "atoms_like_it_with_itself": 1, "bond_lengths_ang": {"Cl": [2.32], "surface Cu": [2.57, 2.58, 2.63]}, "height_over_the_clean_face's_outermost_heavy_atom_ang": 2.1, "binding_energy_eV": {"r²SCAN": 444.31, "RPBE": 444.32, "PBEsol": 444.3}, "shifts": [{"from": "free InCl3's In bonded to 3 Cl", "eV": {"r²SCAN": -4.14, "RPBE": -4.13, "PBEsol": -3.93}, "initial-state_part_in_r²SCAN_eV": -0.89, "final-state_part_in_r²SCAN_eV": -3.25}], "in_r²SCAN": {"bader_charge_without_and_with_the_hole_e": [0.82, 0.79], "species'_gain_of_bader_electrons_with_the_hole": 1.01, "correction_for_the_hole's_images_already_included_eV": 0.0}}, {"line": "Cl 2p3/2", "atom": "Cl2", "which_is": "Cl, bonded to 3 Cu of the surface", "atoms_like_it_with_itself": 2, "bond_lengths_ang": {"surface Cu": [2.35, 2.36, 2.38]}, "height_over_the_clean_face's_outermost_heavy_atom_ang": 1.9, "binding_energy_eV": {"r²SCAN": 198.26, "RPBE": 198.33, "PBEsol": 198.34}, "shifts": [{"from": "free InCl3's Cl bonded to In", "eV": {"r²SCAN": -2.82, "RPBE": -2.89, "PBEsol": -2.69}, "initial-state_part_in_r²SCAN_eV": 0.07, "final-state_part_in_r²SCAN_eV": -2.89}], "in_r²SCAN": {"bader_charge_without_and_with_the_hole_e": [-0.54, -0.02], "species'_gain_of_bader_electrons_with_the_hole": 0.57, "correction_for_the_hole's_images_already_included_eV": -0.01}}, {"line": "Cl 2p3/2", "atom": "Cl3", "which_is": "Cl in ClIn, bonded to In", "atoms_like_it_with_itself": 1, "bond_lengths_ang": {"In": [2.32]}, "height_over_the_clean_face's_outermost_heavy_atom_ang": 4.4, "doubt": "The hole draws much of an electron from the slab, although it lies over 4 Å above the surface. That state may be weak in a spectrum, whose main line would then lie higher.", "binding_energy_eV": {"r²SCAN": 198.09, "RPBE": 198.17, "PBEsol": 198.12}, "shifts": [{"from": "free InCl3's Cl bonded to In", "eV": {"r²SCAN": -2.98, "RPBE": -3.06, "PBEsol": -2.91}, "initial-state_part_in_r²SCAN_eV": -0.78, "final-state_part_in_r²SCAN_eV": -2.2}], "in_r²SCAN": {"bader_charge_without_and_with_the_hole_e": [-0.55, 0.04], "species'_gain_of_bader_electrons_with_the_hole": 0.82, "correction_for_the_hole's_images_already_included_eV": -0.18}}, {"line": "Cu 2p3/2", "atom": "Cu4", "which_is": "surface Cu bonded to 9 Cu, and to Cl of the species", "atoms_like_it_with_itself": 6, "bond_lengths_ang": {"Cu": "2.47 to 2.60", "species Cl": [2.35]}, "height_over_the_clean_face's_outermost_heavy_atom_ang": 0.1, "binding_energy_eV": {"r²SCAN": 932.56, "RPBE": 932.56, "PBEsol": 932.57}, "shifts": [{"from": "the substrate's own line", "eV": {"r²SCAN": -0.25, "RPBE": -0.25, "PBEsol": -0.24}, "initial-state_part_in_r²SCAN_eV": -0.36, "final-state_part_in_r²SCAN_eV": 0.11}], "in_r²SCAN": {"bader_charge_without_and_with_the_hole_e": [0.14, 0.64], "range_of_the_like_atoms'_initial-state_shifts_from_this_one_eV": [-0.07, 0.04], "correction_for_the_hole's_images_already_included_eV": 0.0}}, {"line": "Cu 2p3/2", "atom": "Cu5", "which_is": "surface Cu bonded to 9 Cu, and to In of the species", "atoms_like_it_with_itself": 3, "bond_lengths_ang": {"Cu": "2.47 to 2.56", "species In": [2.58]}, "height_over_the_clean_face's_outermost_heavy_atom_ang": 0.0, "binding_energy_eV": {"r²SCAN": 932.89, "RPBE": 932.9, "PBEsol": 932.89}, "shifts": [{"from": "the substrate's own line", "eV": {"r²SCAN": 0.08, "RPBE": 0.09, "PBEsol": 0.08}, "initial-state_part_in_r²SCAN_eV": 0.05, "final-state_part_in_r²SCAN_eV": 0.03}], "in_r²SCAN": {"bader_charge_without_and_with_the_hole_e": [-0.1, 0.4], "range_of_the_like_atoms'_initial-state_shifts_from_this_one_eV": [-0.07, 0.04], "correction_for_the_hole's_images_already_included_eV": 0.0}}], "agreement_of_the_functionals": {"shifts_whose_sign_they_agree_on": 4, "shifts_whose_sign_they_disagree_on": 0, "other_shifts_within_0.1_eV_of_zero_in_one_or_more": 1, "their_mean_span": "0.11 eV, or 5% of the shifts' mean size"}, "clean_face's_top_atoms'_binding_energies_in_r²SCAN_eV": ["Cu bonded to 9 Cu, 0.0 Å deep: 932.48", "Cu bonded to 12 Cu, 2.0 Å deep: 932.77"], "structure": {"about": "In Å, with z along the outward normal. The atoms with lines are numbered, and the rest of the species and the slab's nearest atoms follow.", "cell_ang": [[10.07, 0.0, 0.0], [-5.035, 8.721, 0.0], [0.0, 0.0, 21.0]], "atoms": ["In1 0.00 0.00 0.00", "Cl2 0.12 -4.42 -0.23", "Cl3 0.08 -0.07 2.32", "Cu4 3.88 -5.15 -2.06", "Cu5 0.11 1.45 -2.13", "Cl 3.88 -3.65 -0.25", "Cu 5.17 -2.90 -2.07", "Cu 1.36 -5.15 -2.10", "Cu 2.61 -2.88 -2.08", "Cu -1.19 -5.13 -2.06", "Cu 0.09 -2.88 -2.04", "Cu -1.15 2.17 -4.12", "Cu 1.36 2.15 -4.16", "Cu 2.61 1.43 -2.11", "Cu 1.37 3.60 -2.15", "Cu 2.62 -7.32 -2.11", "Cu 1.37 -0.72 -2.13", "Cu 2.62 -4.38 -4.12", "Cu 0.10 -0.02 -4.20", "Cu 5.13 -4.38 -4.14", "Cu -1.19 -0.75 -2.15", "Cu 5.13 1.40 -2.14", "Cu 3.88 -0.71 -2.15", "Cu 7.64 -2.91 -2.14", "Cu 1.37 -6.55 -4.13", "Cu 2.62 -0.02 -4.16", "Cu -2.41 -0.02 -4.17"]}, "run_times": ["the ground state of a slab in VASP, in PBEsol and then RPBE and then r²SCAN (68 atoms): 2,323 s on 16 vCPUs (AMD EPYC).", "a core hole of a slab in VASP, in PBEsol and then RPBE and then r²SCAN, 5 runs (68 atoms): 1,434 to 2,546 s each on 16 vCPUs (AMD EPYC, Intel Xeon)."]}